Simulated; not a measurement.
{"formula": "SrIrGe3", "space_group": "I4mm", "property": "surface energy and work function", "of": {"face": "(0 0 1)", "terminations": ["Sr, with Ge at 0.89 Å beneath it as cut", "Ir, with 2 Ge at 1.05 Å beneath it as cut"]}, "method": {"name": "r²SCAN on a slab", "program": "dft", "known_error": "In our r²SCAN tests, work functions were 0.2 eV too low on average and up to 0.7 (37 faces of 16 crystals), and five elements' mean surface energies within 21% of measurement; compounds' are untested."}, "notes": ["The surface stress is rough: in our test on one face of a metal, it went from 0.8 to 1.9 N/m with the mesh and the thickness.", "The cut breaks 19.9 Sr–Ge (3.40 Å), 19.9 Sr–Ir (3.51 Å) and 5.0 Ir–Ge (2.40 Å) bonds per nm², for the two new faces together.", "The slab's two sides differ, so its energy and stress are their means, and any pair of numbers is in the order of the terminations.", "The slab is bare and stoichiometric. A learned potential (PET-OMat) chose its cut and starting positions, from which r²SCAN relaxed it, with its middle held. A reconstruction may have been missed, and no other thickness was tried.", "The values leave out spin–orbit coupling."], "caution": "Some of these results are doubtful; see the notes after them.", "structure": {"cell": {"a": 4.48, "c": 10.097}, "sites": [["Sr", "2a", 0, 0, 0], ["Ir", "2a", 0, 0, 0.3499], ["Ge", "2a", 0, 0, 0.5879], ["Ge", "4b", 0, 0.5, 0.2462]], "relaxed_in": "r²SCAN", "starting_structure": "a calculated one from the Materials Project", "slab": {"atoms": 15, "thickness_A": 15.1, "surface_cell": {"a": 4.48, "b": 4.48, "gamma": 90.0}}}, "values": {"mean_surface_energy_J_per_m2": 1.36, "work_function_eV": [2.33, 4.92], "mean_tensile_surface_stress_averaged_over_directions_N_per_m": 0.9, "outer_atoms_move_out_from_slab_middle_A": [{"Sr": -0.17}, {"Ir": -0.11}]}, "ground_state": {"method": "r²SCAN", "program": "dft", "energy_above_hull_meV_per_atom": 0, "magnetic_order": "none"}, "notes_on_the_results": {"notes": ["The final run, on a finer mesh than the relaxation's, leaves forces of up to 0.09 eV/Å, so the moves are rough.", "Another cut of this face gives 1.3 J/m², as the mean of its two sides.", "Another cut of this face gives 1.24 J/m², as the mean of its two sides."]}, "run_times": {"this_property": ["The learned potential PET-OMat, first guess at the structure, which DFT may not use (5 atoms): 13 s on 4 vCPUs (AMD EPYC).", "The learned potential PET-OMat, screening and relaxations of candidate slabs, 3 runs (at most 112 atoms): from 27 s (1 face) to 2.3 min (12 faces) on 16 vCPUs (AMD EPYC), summing to 3.4 min.", "r²SCAN relaxation in a fixed cell, 6 runs (cell with vacuum): from 14 s (15 atoms, 81 k-points, 4 steps) to 3.4 min (40 atoms, 35 k-points, 7 steps) on 16 vCPUs (AMD EPYC), summing to 7.6 min.", "r²SCAN single point, 8 runs: from 28 s (10 atoms, 1,053 k-points) to 2.5 min (40 atoms, 70 k-points, cell with vacuum) on 16 vCPUs (AMD EPYC), summing to 9.3 min.", "r²SCAN single point, 3 runs: from 29 s (5 atoms, 13×13×13 k-mesh) to 88 s (5 atoms, 2,704 k-points) on 4 vCPUs (AMD EPYC), summing to 2.9 min.", "Together these used 5.6 vCPU-hours.", "These runs were for 6 cuts of its faces together."]}}